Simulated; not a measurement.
{"formula": "K3AgPu2S6", "space_group": "C2/m", "property": "effective masses", "method": {"name": "r²SCAN+rVV10 without spin–orbit coupling or phonons, as the bare bands' conductivity masses, averaged over each edge's carriers at 300 K", "program": "The DFT code and BoltzTraP2 26.3.1", "known_error": "We have no test on magnets or on bands as narrow as its electrons', whose masses depend strongly on the functional, and whose real carriers often hop as small polarons."}, "notes": ["A carrier's mass is the harmonic mean over directions.", "The distance to the next band is the least at one k-point, among the states within 0.1 eV of the edge.", "A density-of-states mass is that of one band with both spins which would hold as many carriers.", "The moments are held in their order, which a real crystal may have lost at 300 K. Another order, even of nearly the same energy, can halve or double a heavy mass.", "Values are capped at 50 mₑ. A heavier mass is only rough, and the interpolation's noise can make it far too light.", "In reality an actinide's 5f bands are much changed by spin–orbit coupling and by correlation, which are left out, so the figures for any edge that is made of them are only a rough guide.", "Coordinates of k are in the reciprocal axes of the conventional cell.", "The remaining notes are on the crystal's structure and ground state.", "A partly filled 5f shell has several states in r²SCAN, and a calculation can end in one that is up to 0.1 eV per atom above the lowest, with another gap and another ranking of the magnetic orders.", "r²SCAN puts the filled 5f levels of plutonium too high and the empty ones too low, so the real gap may be much wider than r²SCAN's.", "r²SCAN+rVV10 can choose the wrong magnetic order, or give one to a crystal that really has none."], "caution": "Some of these results are doubtful; see the notes after them.", "values": {"electron_mass_mₑ": 14, "electron_masses_by_direction_mₑ": {"at 3° from a": 9.1, "along b": 10, "at 3° from the normal to the ab plane": "over 50"}, "electron_density_of_states_mass_mₑ": 9.8, "effective_density_of_conduction_states_at_300_K_per_cm3": 7.7e+20, "conduction_bottom_at": "zone-boundary point k = (0, 0, 0.5)", "distance_to_the_next_conduction_band_of_its_spin_eV": 0.0, "distance_to_the_conduction_bottom_of_the_other_spin_eV": 1.31, "hole_mass_mₑ": 3.0, "hole_masses_by_direction_mₑ": {"along a": 1.2, "along b": 7.4, "normal to the ab plane": 34}, "hole_density_of_states_mass_mₑ": 5.3, "effective_density_of_valence_states_at_300_K_per_cm3": 3.1e+20, "valence_top_at": "near k = (0.45, 0, −0.49)", "distance_to_the_next_valence_band_of_its_spin_eV": 0.04, "distance_to_the_valence_top_of_the_other_spin_eV": 0.33}, "structure": {"cell": {"a": 7.006, "b": 11.98, "c": 7.57, "beta": 107.16}, "sites": [["K", "2a", 0, 0, 0], ["K", "4g", 0, 0.3432, 0], ["Ag", "2d", 0, 0.5, 0.5], ["Pu", "4h", 0, 0.1677, 0.5], ["S", "4i", 0.2188, 0, 0.7004], ["S", "8j", 0.2461, 0.3237, 0.707]], "relaxed_in": "r²SCAN+rVV10", "starting_structure": "a calculated one from the Alexandria database"}, "ground_state": {"method": "r²SCAN+rVV10", "program": "dft", "energy_above_hull_meV_per_atom": 32, "magnetic_order": "ferromagnetic", "kind_of_order_is_decided_in_this_method": false}, "notes_on_the_results": {"notes": ["Electrons, whose edge lies at the zone-boundary point k = (0, 0, 0.5): 9.11 mₑ at 3° from a, 10.3 along b and 130 at 3° from the normal to the ab plane, with a harmonic mean of 14.0. Their density-of-states mass, that of one band with both spins which would hold as many carriers as all their valleys do, is 9.79 mₑ. At the edge's own wavevector, the next band of its spin lies 0.19 eV higher. Among the states within 0.1 eV of the edge, that vertical distance falls to zero. The other spin's edge lies about 1.31 eV higher.", "The gap of these bands, 0.45 eV, is well under HSE06's, 1.28, so their edges may be other states than the real ones, or have other shapes.", "The remaining notes are on the crystal's structure and ground state.", "The ground state's moments on plutonium are the spins alone, without the orbital moments that spin–orbit coupling brings. The real moments on plutonium, and their order, may be quite different, or they may vanish.", "The magnetic order is undecided, since the lowest states are too close to rank with confidence."]}, "run_times": {"this_property": ["r²SCAN+rVV10 single point with band energies, 6 runs (12 atoms, 192 k-points, spin-polarised): from 4.4 min (bands at 258 k-points) to 7.5 min (bands at 320 k-points) on 16 vCPUs, summing to 36 min.", "BoltzTraP2, band interpolation and Boltzmann transport (12 atoms, 11 bands, 560 irreducible k-points): 7 s on 4 vCPUs (AMD EPYC).", "Together these used 9.6 vCPU-hours."]}}